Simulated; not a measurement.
{"formula": "Y3Co6Ga2", "space_group": "Im-3m", "property": "orbital make-up of the electronic states", "method": {"name": "r²SCAN, with Löwdin's projections of the states", "program": "our DFT code", "known_error": "In our tests on 61 crystals, our DFT code and VASP agreed within 0.05 eV on a centre and 1 point on a share nine times in ten, but another choice of orbitals often changes a share by 10 to 60% of itself, and typically moves a centre by 0.1 eV, or by 0.3 for an early metal's d and 0.7 for a metal's p."}, "notes": ["Our DFT code projects the states on free atoms' orbitals, made orthogonal by Löwdin's method, and our own script averages over energy, so counts and shares are approximate.", "A shell's centre is the mean energy of the middle 80% of its filled states, over all its element's atoms, and its marks are the means around their 10% and 90% points. Its count includes its share of the bonds, so a formally empty shell has one too.", "Energies are from the Fermi level, and states are counted down to −12 eV, or −17 for Y 4d, Ga 4s and Ga 4p. A shell may have gaps between its marks, so its centre is a mean and needn't be a level. Weight in a distant band can pull a mark far out, and the centre too.", "Densities of states are of both spins, and are converged to about 5%, except beside narrow peaks and in dips. Those at the Fermi level are averaged over about 0.1 eV, so beside a steep edge they take in its tail.", "The rest of the states lies in shells that aren't named, such as most elements' outer s, or in no orbital, as between the atoms. Most metals' empty p shells aren't projected on, so their neighbours' counts and shares take in part of that weight.", "The d shell of Y is wide enough to take in part of the neighbours' states, so its weight in the filled states and at the Fermi level can be too high.", "The remaining notes are on the crystal's structure and ground state.", "r²SCAN puts the magnetic metals Cr, Fe and Co too low in energy beside many of their compounds, so one that has been made can seem unstable, most of all where that element is among its competing phases.", "r²SCAN can give a metal moments that are too large, or that the real one lacks, and can choose the wrong order."], "values": {"filled_shells": {"Y 4d": {"electrons_per_atom": 2.3, "centre_eV": -2.23, "lower_mark_eV": -5.5, "upper_mark_eV": -0.4}, "Co 3d": {"electrons_per_atom": 7.8, "centre_eV": -2.3, "lower_mark_eV": -3.8, "upper_mark_eV": -0.8}, "Ga 4s": {"electrons_per_atom": 1.2, "centre_eV": -7.25, "lower_mark_eV": -8.5, "upper_mark_eV": -3.0}, "Ga 4p": {"electrons_per_atom": 2.6, "centre_eV": -3.06, "lower_mark_eV": -5.3, "upper_mark_eV": -0.7}}, "states_at_the_fermi_level_per_eV_per_atom": 0.97, "mean_states_per_eV_per_atom_in_ranges_from_the_fermi_level": {"−1.5 to 0 eV": 0.98, "−0.3 to 0 eV": 0.73, "0 to 0.3 eV": 0.7, "0 to 1.5 eV": 0.88}, "shares_at_the_fermi_level_percent": {"Co 3d": 70, "Y 4d": 16, "Ga 4p": 8, "the rest": 6}, "states_at_the_fermi_level_per_eV_per_atom_of_its_element": {"Y 4d": 0.57, "Co 3d": 1.24, "Ga 4s": 0.017, "Ga 4p": 0.43}}, "structure": {"cell": {"a": 8.897}, "sites": [["Y", "12e", 0.2855, 0, 0], ["Co", "24h", 0, 0.3379, 0.3379], ["Ga", "8c", 0.25, 0.25, 0.25]], "relaxed_in": "r²SCAN", "starting_structure": "a guess, made by putting other elements into another crystal's structure, and relaxing or resizing it with learned potentials"}, "ground_state": {"method": "r²SCAN", "program": "our DFT code", "energy_above_hull_meV_per_atom": 75, "magnetic_order": "ferromagnetic"}, "notes_on_the_results": {"notes": ["Within 1.5 eV of the Fermi level the density of states, per eV and atom and averaged over about 0.1 eV, is highest (1.48) at the lower end of that range. Within 1.5 eV of the Fermi level it is lowest (0.57) at −0.25 eV."]}, "run_times": {"this_property": ["Our DFT code, r²SCAN single point with density of states (22 atoms, 6×6×6 k-mesh, 11×11×11 k-mesh for the density of states, spin-polarised): 1.9 min on 16 vCPUs (Intel Xeon)."]}}